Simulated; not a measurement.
{"formula": "Li7Sr2CuN4", "space_group": "Imm2", "property": "electric field gradients and quadrupole couplings", "method": {"name": "r²SCAN", "program": "dft", "known_error": "In our tests on 74 crystals, 83 quadrupole couplings of various elements lay typically 10% from the measured ones, and within 25% four times in five, though small ones can be far off."}, "notes": ["The gradients are for atoms at rest. Vzz is the tensor's principal value of largest size. A coupling is the size of eQVzz/h, for the isotope's tabulated quadrupole moment Q (Stone, IAEA, INDC(NDS)-0833, 2021). A site's number counts its element's sites in the structure's order."], "caution": "Some of these results are doubtful; see the notes after them.", "structure": {"cell": {"a": 3.706, "b": 3.812, "c": 27.11}, "sites": [["Li", "2a", 0, 0, 0], ["Li", "2a", 0, 0, 0.1463], ["Li", "2a", 0, 0, 0.4693], ["Li", "2a", 0, 0, 0.6741], ["Li", "2b", 0, 0.5, 0.3953], ["Li", "2b", 0, 0.5, 0.7171], ["Li", "2b", 0, 0.5, 0.9259], ["Sr", "2a", 0, 0, 0.5724], ["Sr", "2b", 0, 0.5, 0.8227], ["Cu", "2b", 0, 0.5, 0.2503], ["N", "2a", 0, 0, 0.3908], ["N", "2a", 0, 0, 0.7528], ["N", "2b", 0, 0.5, 0.0034], ["N", "2b", 0, 0.5, 0.6398]], "relaxed_in": "r²SCAN", "starting_structure": "a calculated one from the Materials Project"}, "values": {"sites": {"Li1": {"Vzz_1e21_V_per_m2": -0.76, "asymmetry": 0.01, "isotope": "7Li", "quadrupole_coupling_size_MHz": 0.734, "highest_NQR_line_MHz": 0.367}, "Li2": {"Vzz_1e21_V_per_m2": -0.76, "asymmetry": 0.03, "isotope": "7Li", "quadrupole_coupling_size_MHz": 0.731, "highest_NQR_line_MHz": 0.365}, "Li3": {"Vzz_1e21_V_per_m2": 0.41, "asymmetry": 0.39, "isotope": "7Li", "quadrupole_coupling_size_MHz": 0.394, "highest_NQR_line_MHz": 0.202}, "Li4": {"Vzz_1e21_V_per_m2": 0.32, "asymmetry": 0.77, "isotope": "7Li", "quadrupole_coupling_size_MHz": 0.314, "highest_NQR_line_MHz": 0.172}, "Li5": {"Vzz_1e21_V_per_m2": -0.75, "asymmetry": 0.02, "isotope": "7Li", "quadrupole_coupling_size_MHz": 0.726, "highest_NQR_line_MHz": 0.363}, "Li6": {"Vzz_1e21_V_per_m2": 0.29, "asymmetry": 0.19, "isotope": "7Li", "quadrupole_coupling_size_MHz": 0.284, "highest_NQR_line_MHz": 0.143}, "Li7": {"Vzz_1e21_V_per_m2": 0.41, "asymmetry": 0.23, "isotope": "7Li", "quadrupole_coupling_size_MHz": 0.394, "highest_NQR_line_MHz": 0.199}, "Sr1": {"Vzz_1e21_V_per_m2": -8.58, "asymmetry": 0.15, "isotope": "87Sr", "quadrupole_coupling_size_MHz": 63.2, "highest_NQR_line_MHz": 10.5}, "Sr2": {"Vzz_1e21_V_per_m2": -8.39, "asymmetry": 0.53, "isotope": "87Sr", "quadrupole_coupling_size_MHz": 61.9, "highest_NQR_line_MHz": 10.1}, "Cu": {"Vzz_1e21_V_per_m2": -8.99, "asymmetry": 0.05, "Vzz_axis": "along a (towards a neighbouring N)", "isotope": "63Cu", "quadrupole_coupling_size_MHz": 47.8, "highest_NQR_line_MHz": 23.9}, "N1": {"Vzz_1e21_V_per_m2": -1.03, "asymmetry": 0.99, "isotope": "14N", "quadrupole_coupling_size_MHz": 0.508, "highest_NQR_line_MHz": 0.507}, "N2": {"Vzz_1e21_V_per_m2": 3.41, "asymmetry": 0.33, "isotope": "14N", "quadrupole_coupling_size_MHz": 1.68, "highest_NQR_line_MHz": 1.4}, "N3": {"Vzz_1e21_V_per_m2": -1.07, "asymmetry": 0.81, "isotope": "14N", "quadrupole_coupling_size_MHz": 0.531, "highest_NQR_line_MHz": 0.506}, "N4": {"Vzz_1e21_V_per_m2": -0.31, "asymmetry": 0.91, "isotope": "14N", "quadrupole_coupling_size_MHz": 0.152, "highest_NQR_line_MHz": 0.149}}}, "ground_state": {"method": "r²SCAN", "program": "dft", "energy_above_hull_meV_per_atom": 8, "magnetic_order": "none"}, "notes_on_the_results": {"notes": ["By Löwdin's projections, Cu's d orbitals hold 9.61 electrons, and dxy + dx²−y² − (dxz + dyz)/2 − dz² is +0.30, with z along the axis of Vzz. These counts move charge from anions to cations, so they compare only between sites with like neighbours, and to about 0.03 electron. A positive imbalance makes Vzz more positive, but uneven p orbitals, which aren't counted, often outweigh it.", "Where the asymmetry is near 1, Vzz's sign and axis say little.", "The remaining notes are on the crystal's structure and ground state.", "At its size, the gap in r²SCAN is typically 20 to 40% too narrow, by our tests, and can be under half the real one."]}, "run_times": {"this_property": ["r²SCAN single point with electric field gradients (14 atoms, 200 k-points): 51 s on 4 vCPUs (Intel Xeon).", "r²SCAN single point (14 atoms, 200 k-points): 57 s on 4 vCPUs (Intel Xeon).", "Together these used 7.2 vCPU-minutes."]}}